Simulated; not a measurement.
{"formula": "K2AcPu3O12", "space_group": "C2/m", "property": "magnetic ordering temperature, exchange couplings and magnons", "method": {"name": "r²SCAN+U (U = 1 eV on Pu) fit to collinear orders' energies, with a classical Monte Carlo", "program": "The DFT code and UppASD 6.0.2", "known_error": "Our tests had too few crystals with such spins to give its error."}, "notes": ["These values belong to the calculated collinear order, which may well not be the real one, and another order would have others.", "The couplings are from the energies of collinear orders, with the relaxed crystal held. 25 runs were made, in cells of up to 36 atoms. The k-meshes have 18 to 36 points.", "The Curie–Weiss temperature is much rougher than an ordering temperature, and can have the wrong sign where couplings compete.", "With a U the couplings and magnons may still be too strong. Classical spins order too low, which can hide that in the temperature.", "An element's sites are numbered as they come in the structure.", "The remaining notes are on the crystal's structure and ground state.", "With spin–orbit coupling a gap in r²SCAN+U is usually too narrow, so it needn't be nearer the real one than the gap without.", "r²SCAN+U can choose the wrong magnetic order, or give one to a crystal that really has none.", "With a U, an order of the f orbitals can distort a crystal far more than it really does."], "caution": "Some of these results are doubtful; see the notes after them.", "values": {"curie_temperature_K": null}, "structure": {"cell": {"a": 12.001, "b": 8.027, "c": 7.117, "beta": 116.04}, "sites": [["K", "4i", 0.3843, 0, 0.6035], ["Ac", "2a", 0, 0, 0], ["Pu", "2c", 0, 0, 0.5], ["Pu", "4e", 0.25, 0.25, 0], ["O", "4i", 0.1384, 0, 0.4523], ["O", "4i", 0.2452, 0, 0.1115], ["O", "8j", 0.0676, 0.1774, 0.7379], ["O", "8j", 0.1503, 0.2966, 0.126]], "relaxed_in": "r²SCAN+U (U = 1 eV on Pu)", "starting_structure": "a calculated one from the Alexandria database"}, "ground_state": {"method": "r²SCAN+U", "program": "dft", "energy_above_hull_meV_per_atom": 71, "magnetic_order": "ferrimagnetic", "kind_of_order_is_decided_in_this_method": false}, "notes_on_the_results": {"notes": ["Because of the f moments of Pu, none of the figures below is given as a value.", "They are fitted to E = −Σ J e·e over pairs of unit vectors, so a positive J favours parallel spins. There are 16 couplings, out to 8.1 Å, which take in those of longer bonds. Of the couplings, 7 are too small to tell from none, and taken as none. The fit misses the energies by 0.03 meV per spin, where those energies span 3.1 meV per spin. So large a misfit could hide weak couplings that matter, so the results are rough. The spins are Pu2 2.0 and Pu1 1.0 μB, by the orders' net moments. Spin–orbit coupling is left out, and the functional describes the f moments of Pu badly, so what follows may be far from the truth.", "The chief couplings in meV, each with the first atom's number of such neighbours and how their spins lie: Pu2–Pu2 +0.73 (2 at 4.01 Å, parallel), −0.07 (2 at 6.00 Å, parallel), −0.17 (2 at 7.01 Å, parallel), +0.48 (2 at 8.03 Å, parallel), −0.06 (2 at 8.08 Å, parallel); Pu2–Pu1 −0.55 (2 at 4.04 Å, opposed), −0.03 (2 at 5.92 Å, opposed), −0.34 (2 at 6.97 Å, opposed); Pu1–Pu1 +0.73 (4 at 8.08 Å, parallel).", "All of one atom's couplings add up to: Pu2 +3.67, Pu1 +6.59 meV. In such a sum each counts as positive where it favours this order. In the model, parallel spins lie 2.5 meV per spin above this order, with the structure held.", "Cooled in UppASD, the model ends in another collinear order, 0.01 meV per spin below this order. That gain is 0.5% of the cooled state's energy. In that state the Pu2–Pu1 pairs at 5.92 Å that are opposed in this order have a mean cosine of +1.00, and the Pu2–Pu2 pairs at 6.00 Å that are parallel in this order have a mean cosine of −1.00. The gain is under twice what the fit misses its own energies by, so it doesn't show which state is really lower.", "In a classical Monte Carlo (UppASD) the cooled state orders at 11 K, against 19 K in mean field. That state isn't the collinear order that was calculated. In one direction its order has next to no stiffness, since its layers or chains are hardly coupled or since couplings cancel, and a lone layer or chain of such spins never quite orders. So the Monte Carlo's figure is only an estimate: the temperature at which the order spreads across the finite sample that was simulated, or across one of its layers. Whether and where the real crystal orders would depend on its anisotropy and on quantum fluctuations, which are left out. The Curie–Weiss temperature is +1.2 K for these classical spins. In a ferrimagnet the Curie–Weiss temperature describes only the susceptibility far above the transition, and says little about the transition itself.", "With the same couplings, quantum spins that all had one S would have mean-field and Curie–Weiss temperatures (S + 1)/S times as large as these classical ones. But the model's moments differ in size, and if the real spins do too, no such factor holds.", "The remaining notes are on the crystal's structure and ground state.", "The crystal's relaxation began in space group R-3m with 18 atoms in the primitive cell, and didn't keep that symmetry.", "The ground state's moments on plutonium are the spins alone, without the orbital moments that spin–orbit coupling brings. The real moments on plutonium, and their order, may be quite different, or they may vanish.", "The magnetic order is undecided, since the lowest states are too close to rank with confidence.", "The gap depends on the order: in r²SCAN+U and on the same k-points, another state, with opposed spins and no net moment, has a gap that is 0.12 eV wider."]}, "run_times": {"this_property": ["r²SCAN+U single point, 2 runs (18 atoms, 36 k-points, spin-polarised): 2.0 to 2.2 min each on 4 vCPUs (Intel Xeon).", "r²SCAN+U single point, 23 runs (spin-polarised): from 62 s (18 atoms, 36 k-points) to 9.3 min (36 atoms, 18 k-points) on 16 vCPUs, summing to 67 min.", "UppASD, classical Heisenberg Monte Carlo temperature scan with the model's ground state (3 spins and 24 couplings per cell, supercells of some thousands of spins): 54 s on 16 vCPUs (AMD EPYC).", "Together these used 18 vCPU-hours."]}}